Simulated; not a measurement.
{"material": "amorphous HfSiO₄", "defect": "Nb in place of Si", "method": "These results are calculated by density functional theory, in the hybrid HSE06 unless a key names another functional. The film is modelled by 6 periodic cells, with no surface, which were chosen from 8 for a low energy, a wide gap and few dangling bonds. First the learned potential PET-MAD-S 1.6 quenched them from the melt at about 70 K/ps, with springs to keep hot anions from pairing. r²SCAN then aged each by keeping whichever of over 100 local disturbances lowered it, and r²SCAN+rVV10 relaxed it to zero stress. Plain r²SCAN then relaxed its atoms once more. Each site is a random Si atom of a cell. The film only relaxes about the defect, and isn't melted or annealed with it, so an impurity that was there during growth may be bonded otherwise. Our plane-wave PAW DFT code relaxed each charge at fixed volume and spin, first in r²SCAN (500 eV) from distorted starts and from the neighbouring charges' structures, and then in HSE06 (450 eV) from the best of those, at Γ. Spin–orbit coupling and zero-point motion are left out. Charged cells have Kumagai and Oba's correction, and vertical levels that of Gake et al., both in our own code, with the film's dielectric constants from perturbation theory in r²SCAN, at Γ in one to three of its cells.", "known_error": "In our tests, mostly on vacancies, H and main-group guests in oxides and nitrides, a site's thermodynamic level in HSE06 moved by 0.05 eV in VASP at the same structures (root mean square), by 0.2 in a cell four times as large, and by 0.2 with 60% more starts, which moved a mean of six sites by 0.1. Most hardly moved, and a few by 1 eV or more. Those starts moved HSE06's vertical levels by 0.4 eV, and formation energies in both HSE06 and r²SCAN by 0.2, apart from two sites in Si₃N₄. Where we compared them, HSE06's gaps of such cells lay from about 1.5 eV under measured ones (SiO₂ and AlN) to about 1 over (Nb₂O₅), so whether a level near an edge is in a real film's gap isn't settled.", "check_against_measurements": "In HSE06, eleven vertical levels in amorphous oxides were 0.9 eV from measured absorption, photoemission and detrapping energies (root mean square), which misses our bar of 0.6, though an absorption also has the attraction that these leave out. The error in a change was 1.2 eV, against 2.1 for predicting none. HSE06's thermodynamic levels in two silicate glasses failed against redox potentials in melts: under 80% of pairs were in order, and changes were worse than predicting none. A melt compensates each charge and these cells don't, and the errors follow the defect's charge, by about 1 eV for each unit.", "definitions": "A level is the Fermi level at which two relaxed charges are equal in energy, whatever barrier lies between them. A vertical level keeps the atoms of its first charge, and has no attraction between electron and hole. Each method's edges are its own highest filled and lowest empty levels of the same cell with nothing added. They can be tail states, and they and the film's own traps can lie on the miscoordinated atoms that a fast quench leaves. U is the level at which a charge gains an electron less that at which it loses one. It is given only at sites where every carrier is on or beside the defect, and the spin on the Nb changes in both steps with no bond between anions made or broken, so its mean needn't be the difference of the mean levels. A carrier counts as spread if under about half of it lies in a sphere of 15 atoms' volume. So small a cell can't hold a shallow, hydrogen-like state. A state with no unpaired electron is spin-restricted. Each method has its own state of each charge, which is the lowest that it found, except that one with a spread carrier has to be 0.7 eV lower to count, and one with a carrier trapped elsewhere 0.5 eV. Charges that weren't tried can be lower, as the film itself can trap further carriers. A bond is any contact within 0.45 Å of the covalent radii's sum that no third atom bridges at over 80°. Formation energies have the Fermi level at the method's own valence edge, and exchange atoms with bcc Nb and Si. They leave out what the glass itself gained, where undoing the defect shows a gain. If the Nb held all the change, its formal valence would be the charge plus 4. An atom's spin or share is that in its Voronoi cell.", "charges_tried": ["+1", "0", "−1"], "site": "4 of 6", "place_angstrom": [4.22, 3.85, 3.33], "bonds_of_the_Si_that_was_there_in_r2scan": "O at 1.62, O at 1.62, O at 1.63, O at 1.65 Å", "the_host_cells_atoms_by_number_of_bonds_in_r2scan": {"Hf": {"5": 4, "6": 9, "7": 5}, "O": {"2": 37, "3": 33, "4": 2}, "Si": {"4": 18}}, "structure_before_relaxing_made_from_the_r2scan_host": {"lattice_angstrom": [[11.671, 0.136, -0.065], [0.136, 11.793, 0.113], [-0.066, 0.114, 11.023]], "positions_angstrom": {"Hf1": [11.41, 11.2, 8.56], "Hf2": [4.65, 9.94, 5.41], "Hf3": [6.62, 8.73, 2.95], "Hf4": [5.67, 0.86, 3.98], "Hf5": [9.27, 8.8, 1.05], "Hf6": [10.23, 3.2, 1.16], "Hf7": [3.83, 8.27, 1.97], "Hf8": [5.29, 6.45, 5.55], "Hf9": [5.61, 5.52, 9.22], "Hf10": [6.31, 8.98, 8.08], "Hf11": [10.28, 2.3, 8.36], "Hf12": [6.39, 11.01, 0.47], "Hf13": [8.24, 10.66, 5.15], "Hf14": [5.71, 2.35, 0.66], "Hf15": [7.97, 11.83, 8.65], "Hf16": [9.15, 7.39, 5.7], "Hf17": [7.79, 4.68, 6.71], "Hf18": [9.25, 2.15, 4.93], "O19": [7.54, 10.64, 6.95], "O20": [0.67, 1.09, 8.43], "O21": [11.48, 3.58, 7.49], "O22": [1.17, 6.86, 9.68], "O23": [1.81, 2.32, 6.34], "O24": [0.93, 4.69, 5.54], "O25": [10.71, 7.82, 8.32], "O26": [3.38, 10.98, 4.02], "O27": [9.76, 3.53, 10.1], "O28": [8.96, 8.13, 10.3], "O29": [9.8, 1.26, 1.34], "O30": [9.29, 5.88, 3.7], "O31": [0.27, 10.84, 6.74], "O32": [4.72, 10.29, 7.57], "O33": [9.98, 5.2, 1.3], "O34": [6.14, 0.87, 2.03], "O35": [3.28, 0.73, 7.89], "O36": [2.2, 9.01, 2.75], "O37": [5.1, 0.8, 10.74], "O38": [0.75, 9.47, 9.25], "O39": [7.55, 3.04, 0.27], "O40": [1.28, 7.79, 7.23], "O41": [2.63, 3.85, 2.88], "O42": [7.49, 4.55, 8.91], "O43": [5.82, 8.44, 6.19], "O44": [0.48, 3.04, 1.47], "O45": [7.77, 3.82, 4.8], "O46": [8.24, 8.19, 7.69], "O47": [6.71, 10.28, 9.63], "O48": [8.19, 11.91, 10.83], "O49": [2.85, 3.02, 0.34], "O50": [10.01, 11.86, 4.85], "O51": [3.21, 7.4, 0.32], "O52": [4.95, 3.49, 9.88], "O53": [6.02, 0.78, 8.04], "O54": [11.15, 2.63, 5.03], "O55": [9.58, 10.19, 8.83], "O56": [1.72, 5.28, 0.78], "O57": [2.62, 9.2, 5.48], "O58": [9.0, 2.96, 6.75], "O59": [11.02, 7.04, 5.2], "O60": [4.76, 8.36, 3.94], "O61": [8.16, 2.05, 8.95], "O62": [5.77, 5.23, 7.15], "O63": [3.35, 5.34, 9.81], "O64": [4.64, 2.51, 4.15], "O65": [10.49, 0.72, 9.95], "O66": [5.55, 7.44, 8.97], "O67": [5.17, 9.63, 1.46], "O68": [9.67, 0.57, 7.51], "O69": [6.45, 5.68, 0.0], "O70": [5.45, 6.95, 2.13], "O71": [7.2, 4.95, 2.42], "O72": [1.85, 6.92, 4.72], "O73": [10.32, 10.45, 0.78], "O74": [4.59, 5.15, 4.21], "O75": [0.56, 10.4, 4.23], "O76": [7.75, 9.99, 1.79], "O77": [9.26, 3.27, 3.03], "O78": [0.17, 5.55, 3.18], "O79": [9.28, 5.81, 6.89], "O80": [6.27, 10.54, 4.17], "O81": [7.31, 6.32, 5.37], "O82": [7.77, 7.42, 1.72], "O83": [2.49, 3.04, 8.75], "O84": [10.49, 7.73, 2.14], "O85": [10.0, 9.55, 5.61], "O86": [8.04, 8.71, 4.37], "O87": [7.51, 0.94, 4.7], "O88": [4.97, 3.69, 1.9], "O89": [4.8, 0.22, 5.76], "O90": [3.67, 6.99, 6.59], "Si91": [9.37, 8.56, 8.81], "Si92": [6.72, 6.18, 1.47], "Si93": [3.33, 3.66, 9.94], "Si94": [0.61, 7.98, 8.66], "Si95": [10.43, 6.18, 2.49], "Si96": [9.82, 11.92, 0.34], "Si97": [11.12, 10.73, 5.34], "Si98": [4.7, 0.16, 7.4], "Si99": [2.11, 9.98, 4.02], "Si100": [0.49, 3.26, 6.1], "Si101": [2.05, 1.76, 7.84], "Si102": [0.53, 5.99, 4.7], "Si103": [2.3, 6.34, 10.68], "Si104": [8.12, 3.38, 9.85], "Si105": [1.89, 3.8, 1.45], "Si106": [8.33, 4.56, 3.47], "Si107": [2.34, 7.66, 6.06], "Nb108": [4.22, 3.85, 3.33]}}, "gap_in_hse06_ev": 5.93, "gap_in_r2scan_ev": 4.77, "levels": [{"charges": "+1/0", "above_valence_edge_in_hse06_ev": 4.02, "below_conduction_edge_in_hse06_ev": 1.91, "above_valence_edge_in_r2scan_ev": 3.27}, {"charges": "0/−1", "above_valence_edge_in_hse06_ev": 4.8, "below_conduction_edge_in_hse06_ev": 1.13, "above_valence_edge_in_r2scan_ev": 3.88}], "vertical_levels": [{"from_charge": "+1", "to_charge": "0", "above_valence_edge_in_hse06_ev": 5.53, "below_conduction_edge_in_hse06_ev": 0.41}, {"from_charge": "0", "to_charge": "+1", "above_valence_edge_in_hse06_ev": 2.12, "below_conduction_edge_in_hse06_ev": 3.81}, {"from_charge": "0", "to_charge": "−1", "above_valence_edge_in_hse06_ev": 6.07, "below_conduction_edge_in_hse06_ev": -0.14, "notes_on_hse06": ["Here it lies within the conduction band."]}, {"from_charge": "−1", "to_charge": "0", "above_valence_edge_in_hse06_ev": 2.75, "below_conduction_edge_in_hse06_ev": 3.18}], "u_by_charge_in_hse06_ev": {"0": 0.78}, "states_in_hse06": [{"charge": "+1", "unpaired_electrons": 0, "lowest_of_the_charges_tried_at_fermi_levels": "below 4.02 eV", "formation_energy_in_r2scan_ev": -1.51, "correction_included_in_hse06_ev": 0.36, "bonds_of_the_added_Nb": "O at 1.80, O at 1.81, O at 1.83, O at 1.88 Å", "other_minima": [{"uncorrected_energy_over_this_in_hse06_ev": 0.15, "unpaired_electrons": 0}], "unpaired_electrons_tried_in_either_method": [0], "starts": {"HSE06": 2, "r²SCAN": 8}, "largest_force_ev_per_angstrom": 0.022, "relaxed_positions_of_atoms_that_moved_over_0.15_angstrom": {"Hf2": [4.58, 9.82, 5.5], "Hf4": [5.6, 0.66, 3.98], "Hf6": [10.04, 3.18, 1.11], "Hf8": [5.35, 6.6, 5.68], "O22": [1.3, 6.94, 9.61], "O26": [3.51, 11.09, 3.97], "O36": [2.21, 9.23, 2.67], "O41": [2.29, 3.73, 2.75], "O43": [6.04, 8.53, 6.16], "O44": [0.29, 2.92, 1.23], "O51": [3.18, 7.26, 0.48], "O56": [1.54, 5.2, 0.62], "O57": [2.47, 9.41, 5.36], "O64": [4.56, 2.36, 4.36], "O74": [4.48, 5.34, 4.37], "O75": [0.6, 10.7, 4.13], "O89": [4.8, 0.07, 5.81], "O90": [3.76, 7.61, 6.47], "Si99": [2.14, 10.24, 3.91], "Si105": [1.67, 3.71, 1.24], "Si107": [2.28, 7.88, 5.96], "Nb108": [4.02, 3.82, 3.45]}}, {"charge": "0", "unpaired_electrons": 1, "carriers": "on or beside the defect", "lowest_of_the_charges_tried_at_fermi_levels": "above 4.02 eV and below 4.80 eV", "formation_energy_in_r2scan_ev": 1.76, "bonds_of_the_added_Nb": "O at 1.83, O at 1.85, O at 1.96, O at 2.03 Å", "atoms_with_most_spin": [{"atom": "Nb108", "spin": 0.79}], "unpaired_electrons_tried_in_either_method": [1], "starts": {"HSE06": 1, "r²SCAN": 13}, "largest_force_ev_per_angstrom": 0.037, "relaxed_positions_of_atoms_that_moved_over_0.15_angstrom": {"Hf2": [4.56, 10.07, 5.29], "Hf4": [5.72, 1.03, 3.9], "Hf6": [10.35, 3.11, 1.22], "Hf8": [5.33, 6.53, 6.14], "Hf9": [5.72, 5.43, 9.29], "Hf10": [6.33, 9.08, 7.96], "Hf14": [5.54, 2.15, 0.74], "O22": [1.32, 6.84, 9.49], "O26": [3.24, 11.13, 4.01], "O27": [9.73, 3.41, 10.25], "O34": [6.34, 0.64, 1.9], "O36": [2.16, 9.16, 2.62], "O39": [7.36, 2.94, 0.31], "O40": [1.09, 7.9, 7.09], "O41": [2.62, 4.03, 2.82], "O42": [7.6, 4.55, 9.05], "O43": [5.78, 8.56, 6.08], "O44": [0.62, 2.91, 1.39], "O49": [3.14, 3.07, 0.44], "O56": [1.66, 5.16, 0.56], "O60": [4.64, 8.67, 3.77], "O62": [5.8, 4.93, 7.3], "O64": [5.17, 2.68, 5.01], "O66": [5.7, 7.26, 8.5], "O67": [5.2, 9.57, 1.3], "O69": [6.32, 5.76, 0.1], "O71": [7.06, 4.87, 2.47], "O74": [4.6, 5.51, 4.62], "O81": [7.3, 6.34, 5.61], "O88": [4.84, 2.51, 2.59], "O90": [3.52, 7.17, 6.7], "Si104": [8.09, 3.3, 9.98], "Nb108": [4.19, 3.83, 3.97]}}, {"charge": "−1", "unpaired_electrons": 0, "carriers": "on or beside the defect", "lowest_of_the_charges_tried_at_fermi_levels": "above 4.80 eV", "formation_energy_in_r2scan_ev": 5.64, "correction_included_in_hse06_ev": 0.0, "bonds_of_the_added_Nb": "O at 1.88, O at 1.89, O at 1.89, O at 1.92 Å", "other_minima": [{"uncorrected_energy_over_this_in_hse06_ev": 0.25, "unpaired_electrons": 0}, {"uncorrected_energy_over_this_in_hse06_ev": 0.37, "unpaired_electrons": 2}], "unpaired_electrons_tried_in_either_method": [0, 2], "starts": {"HSE06": 3, "r²SCAN": 21}, "largest_force_ev_per_angstrom": 0.059, "relaxed_positions_of_atoms_that_moved_over_0.15_angstrom": {"Hf4": [5.7, 1.0, 3.89], "Hf6": [10.09, 3.16, 1.13], "Hf8": [5.34, 6.47, 5.7], "Hf14": [5.73, 2.36, 0.9], "O34": [6.42, 0.72, 1.97], "O41": [2.46, 3.5, 2.76], "O44": [0.34, 2.96, 1.28], "O49": [2.73, 2.9, 0.17], "O60": [4.74, 8.48, 3.84], "O64": [4.69, 2.53, 4.65], "O69": [6.57, 5.77, -0.02], "O74": [4.78, 5.3, 4.21], "O83": [2.6, 3.05, 8.63], "O88": [4.78, 4.07, 1.49], "Si105": [1.79, 3.64, 1.29]}}]}